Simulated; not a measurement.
{"formula": "Tl2SiS3", "space_group": "P-1", "property": "Seebeck coefficient against doping and temperature", "of": {"carriers": "holes"}, "method": {"name": "Boltzmann equation at a constant relaxation time, on r²SCAN's bands with spin–orbit coupling and without rVV10", "program": "The DFT code and BoltzTraP2 26.3.1", "known_error": "In our only tests with gaps over 1 eV in r²SCAN, on three oxides and TiCoSb, whose gaps reach 2.2 eV, it fell short of all 14 measured coefficients, typically by a third."}, "notes": ["BoltzTraP2 interpolated the bands from 600 k-points that symmetry leaves distinct, and misses further points near the edges by about 1 meV.", "Each mass is that of one parabolic band with as many holes and the same conductivity or Seebeck coefficient.", "The values without an axis are for grains of all orientations side by side. In so low a symmetry the axes are the conductivity's principal ones, which are found anew at each doping and temperature.", "While one sign of carrier conducts, the coefficient depends on how the relaxation time changes with energy, and not on its length. The second set of values has scattering in proportion to the density of states, which in doped crystals missed measurements by more, nearly always falling short, and sometimes had the wrong sign.", "The highest power factor is sought among the dopings of 10¹⁷ to 10²¹ per cm³ that give the coefficient the carriers' own sign, and leave the Fermi level within 0.5 eV of the gap.", "Doping only moves the Fermi level in the static crystal's bands, which is crude at 10²¹ per cm³. Phonon drag and polarons are left out, and whether the crystal can be so doped or so heated isn't calculated.", "The remaining notes are on the crystal's structure and ground state.", "The gap in r²SCAN+rVV10 is typically 20 to 30% too narrow, by our tests.", "With spin–orbit coupling a gap in r²SCAN+rVV10 is usually too narrow, so it needn't be nearer the real one than the gap without."], "caution": "The crystal's structure or ground state is in some doubt; see the notes after the results.", "structure": {"cell": {"a": 6.549, "b": 6.681, "c": 8.328, "alpha": 68.2, "beta": 90.86, "gamma": 68.52}, "sites": [["Tl", "2i", 0.0592, 0.1115, 0.1713], ["Tl", "2i", 0.3112, 0.2574, 0.6098], ["Si", "2i", 0.4538, 0.4318, 0.1789], ["S", "2i", 0.1277, 0.5076, 0.2269], ["S", "2i", 0.2996, 0.7474, 0.5977], ["S", "2i", 0.479, 0.7511, 0.9962]], "relaxed_in": "r²SCAN+rVV10", "starting_structure": "a calculated one from the Materials Project"}, "values": {"net_doping_per_cm3": [1e+18, 1e+19, 1e+20, 1e+21], "seebeck_coefficient_microvolt_per_K": {"300 K": [603, 405, 214, 60], "600 K": [683, 485, 288, 108], "900 K": [727, 529, 332, 143]}, "seebeck_coefficient_with_scattering_by_density_of_states_microvolt_per_K": {"300 K": [554, 359, 177, 31], "600 K": [638, 440, 245, 69], "900 K": [681, 483, 286, 99]}, "seebeck_coefficient_by_axis_microvolt_per_K": {"best conducting": {"300 K": [609, 411, 218, 67], "600 K": [691, 493, 296, 116], "900 K": [734, 536, 339, 148]}, "second": {"300 K": [593, 396, 206, 47], "600 K": [669, 471, 274, 89], "900 K": [710, 512, 315, 126]}, "third": {"300 K": [600, 402, 208, 48], "600 K": [673, 475, 278, 103], "900 K": [724, 526, 329, 149]}}, "conductivity_over_relaxation_time_1e18_per_ohm_m_s": {"300 K": [0.027, 0.27, 2.7, 25], "600 K": [0.026, 0.26, 2.6, 23], "900 K": [0.023, 0.23, 2.3, 21]}, "conductivity_over_relaxation_time_by_axis_1e18_per_ohm_m_s": {"best conducting": {"300 K": [0.048, 0.48, 4.8, 49], "600 K": [0.048, 0.48, 4.8, 46], "900 K": [0.045, 0.45, 4.5, 42]}, "second": {"300 K": [0.025, 0.25, 2.4, 20], "600 K": [0.022, 0.21, 2.1, 17], "900 K": [0.018, 0.18, 1.8, 15]}, "third": {"300 K": [0.0094, 0.094, 0.92, 7.4], "600 K": [0.0083, 0.083, 0.82, 6.7], "900 K": [0.0073, 0.073, 0.72, 6.2]}}, "fermi_level_below_the_valence_band_top_eV": {"300 K": [-0.12, -0.05, 0.01, 0.15], "600 K": [-0.29, -0.17, -0.04, 0.14], "900 K": [-0.48, -0.3, -0.12, 0.11]}, "conductivity_mass_in_electron_masses": {"300 K": [1.0, 1.0, 1.0, 1.1], "600 K": [1.1, 1.1, 1.1, 1.2], "900 K": [1.2, 1.2, 1.2, 1.3]}, "seebeck_mass_in_electron_masses": {"300 K": [2.3, 2.3, 2.3, 2.0], "600 K": [2.2, 2.2, 2.2, 2.0], "900 K": [2.0, 2.0, 2.0, 1.9]}, "highest_power_factor_over_relaxation_time_1e10_W_per_m_K2_s": {"300 K": 14, "600 K": 31, "900 K": 44}, "doping_at_that_power_factor_per_cm3": {"300 K": 3e+20, "600 K": 5e+20, "900 K": 7e+20}, "seebeck_coefficient_at_that_power_factor_microvolt_per_K": {"300 K": 143, "600 K": 161, "900 K": 170}, "gap_of_these_bands_eV": 2.14}, "ground_state": {"method": "r²SCAN+rVV10", "program": "dft", "energy_above_hull_meV_per_atom": 0, "magnetic_order": "none"}, "notes_on_the_results": {"notes": ["The bands have a gap of 2.14 eV, against a gap of 2.28 eV without spin–orbit coupling.", "Within 0.3 eV of their top, the valence bands have maxima at a point near k = (0.6, 0.42, 0.04) (2 valleys). Here k is in the reciprocal axes of the conventional cell. Valleys with a barrier of under 15 meV between them count as one.", "The remaining notes are on the crystal's structure and ground state.", "Learned potentials relaxed some other structures of this formula and put them higher, and DFT didn't calculate them, so one may still be lower."]}, "run_times": {"this_property": ["r²SCAN single point (12 atoms, 36 k-points): 9 s on 4 vCPUs (AMD EPYC).", "r²SCAN single point (12 atoms, 120 k-points): 8 s on 16 vCPUs (AMD EPYC).", "r²SCAN single point with band energies, 2 runs (12 atoms, 36 k-points): 6 s (bands at 53 k-points) and 10 s (bands at 102 k-points) on 16 vCPUs (AMD EPYC).", "r²SCAN single point with band energies, 2 runs (12 atoms, 36 k-points): 12 s (bands at 15 k-points) and 16 s (bands at 30 k-points) on 4 vCPUs (AMD EPYC).", "r²SCAN+SOC single point with band energies, 3 runs (12 atoms, 36 k-points): from 16 s (bands at 62 k-points) to 91 s (bands at 269 k-points) on 16 vCPUs, summing to 2.7 min.", "BoltzTraP2, band interpolation and Boltzmann transport (12 atoms, 11 bands, 600 irreducible k-points): 11 s on 4 vCPUs (AMD EPYC).", "BoltzTraP2, band interpolation and search for valleys (12 atoms, 11 bands, 600 irreducible k-points): 7 s on 4 vCPUs (AMD EPYC).", "Together these used 53 vCPU-minutes."]}}